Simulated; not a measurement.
{"formula": "Mg2InAl", "space_group": "P4/mmm", "property": "orbital make-up of the electronic states", "method": {"name": "r²SCAN, with Löwdin's projections of the states", "program": "our DFT code", "known_error": "In our tests on 61 crystals, our DFT code and VASP agreed within 0.05 eV on a centre and 1 point on a share nine times in ten, but another choice of orbitals often changes a share by 10 to 60% of itself, and typically moves a centre by 0.1 eV, or by 0.3 for an early metal's d and 0.7 for a metal's p."}, "notes": ["Our DFT code projects the states on free atoms' orbitals, made orthogonal by Löwdin's method, and our own script averages over energy, so counts and shares are approximate.", "A shell's centre is the mean energy of the middle 80% of its filled states, over all its element's atoms, and its marks are the means around their 10% and 90% points. Its count includes its share of the bonds, so a formally empty shell has one too.", "Energies are from the Fermi level, and states are counted down to −17 eV. A shell may have gaps between its marks, so its centre is a mean and needn't be a level. Weight in a distant band can pull a mark far out, and the centre too.", "Densities of states are of both spins, and are converged to about 5%, except beside narrow peaks and in dips. Those at the Fermi level are averaged over about 0.1 eV, so beside a steep edge they take in its tail.", "The rest of the states lies in shells that aren't named, such as most elements' outer s, or in no orbital, as between the atoms. Most metals' empty p shells aren't projected on, so their neighbours' counts and shares take in part of that weight.", "These states are calculated without spin–orbit coupling, which would split In 5p."], "structure": {"cell": {"a": 3.108, "c": 8.612}, "sites": [["Mg", "2g", 0, 0, 0.2653], ["In", "1c", 0.5, 0.5, 0], ["Al", "1d", 0.5, 0.5, 0.5]], "relaxed_in": "r²SCAN", "starting_structure": "a calculated one from the Alexandria database"}, "values": {"filled_shells": {"In 5s": {"electrons_per_atom": 1.4, "centre_eV": -5.55, "lower_mark_eV": -8.7, "upper_mark_eV": -1.5}, "In 5p": {"electrons_per_atom": 2.8, "centre_eV": -3.14, "lower_mark_eV": -7.1, "upper_mark_eV": -0.6}, "Al 3p": {"electrons_per_atom": 2.8, "centre_eV": -3.0, "lower_mark_eV": -6.4, "upper_mark_eV": -0.7}}, "states_at_the_fermi_level_per_eV_per_atom": 0.36, "mean_states_per_eV_per_atom_in_ranges_from_the_fermi_level": {"−1.5 to 0 eV": 0.36, "−0.3 to 0 eV": 0.35, "0 to 0.3 eV": 0.36, "0 to 1.5 eV": 0.38}, "shares_at_the_fermi_level_percent": {"In 5p": 30, "Al 3p": 29, "In 5s": 6, "the rest": 35}, "states_at_the_fermi_level_per_eV_per_atom_of_its_element": {"In 5s": 0.082, "In 5p": 0.44, "Al 3p": 0.42}}, "ground_state": {"method": "r²SCAN", "program": "our DFT code", "energy_above_hull_meV_per_atom": 45, "magnetic_order": "none"}, "notes_on_the_results": {"notes": ["Within 1.5 eV of the Fermi level the density of states, per eV and atom and averaged over about 0.1 eV, is highest (0.45) at the upper end of that range. Within 1.5 eV of the Fermi level it is lowest (0.34) at +0.60 eV."]}, "run_times": {"this_property": ["Our DFT code, r²SCAN single point with density of states (4 atoms, 484 k-points, 3,528-point k-mesh for the density of states): 12 s on 4 vCPUs (AMD EPYC)."]}}